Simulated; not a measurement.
{"material": "amorphous Ge₃₉Sb₂₁Se₂₄S₁₆", "family": "infrared chalcogenide glasses", "design": {"base": "Ge", "second": "Se", "second_percent": 24, "third": "S", "third_percent": 16, "fourth": "Sb", "fourth_percent": 21}, "nominal_atomic_percent": {"Ge": 39.0, "S": 16.0, "Sb": 21.0, "Se": 24.0}, "method": "One cell of this glass, which learned potentials quenched from the melt and DFT then relaxed. One cell's values scatter about the glass's. The melts were cooled under a load, which was chosen to bring six trial glasses near their measured densities. So fast a quench leaves more disorder than a real glass has, and the composition may really crystallise or unmix. VASP then calculated the cells in r²SCAN+rVV10 at one k-point, without spin. A cell counts as relaxed if no force is over 0.15 eV/Å. A learned potential proposes how the ions follow a strain or a field, and directions in which it slides are pinned. That can leave one cell's modulus a fifth too high. The moduli are Voigt's averages, an upper bound. Neighbours are counted within 0.4 Å of the sum of their covalent radii but not across four-membered rings, and their means are over the atoms. The mean bond length averages each kind of bond's median. The formation energy is from the elements' crystals and molecules, whose runs had their own cutoff and k-meshes, with no correction. The electrons' responses are plain r²SCAN's. The spectrum is of independent electrons on a finer mesh, with the empty bands raised by HSE06's shift. Tauc's line is fitted where α is 100,000 to 400,000 per cm. The index is at 1550 nm, from that spectrum alone. The index leaves out the defects' absorption, below the Tauc gap or under 0.25 eV in r²SCAN. A nearly gapless cell's index can be a fifth from the others'.", "check_against_measurements": {"summary": "Against measurements on chalcogenide films and glasses, this method's mean error, and its root-mean-square error in a change, were: density 3% low and 4% (32 cases, and 1 with no value); Young's modulus 14% low and 20% (32 cases); index 7% high and 11% (18 cases); dielectric constant κ 4% high and 24% (8 cases, and 2 with no value); Tauc gap 22% low and 29% (27 cases). Over amorphous materials of all sorts, they were 1% high and 2% for 50 bond lengths, and 1% high and 13% for 53 coordination numbers. Between like materials the Tauc gap did no better than predicting no change. There were too few cases to judge dielectric constant κ. No formation energy or thermal conductivity was compared.", "properties": {"density": {"bar": "met", "least_change_taken_as_resolved": "10%"}, "Young's modulus": {"bar": "missed, with an error in a change of 20%, against a bar of 13% and 44% for predicting no change", "least_change_taken_as_resolved": "22%"}, "refractive index": {"bar": "missed, with an error in a change of 11%, against a bar of 3.5% and 22% for predicting no change", "least_change_taken_as_resolved": "13%"}, "mean bond length": {"bar": "missed, with an error in a change of 2.7% among films, against a bar of 2% and 22% for predicting no change", "least_change_taken_as_resolved": "4%"}, "mean coordination number": {"bar": "missed, with an error in a change of 13% (15% among films), against a bar of 10% and 69% for predicting no change", "least_change_taken_as_resolved": "17%"}}, "failed": {"Tauc gap, between like materials": "an error in a change of 29%, against a bar of 9% and 24% for predicting no change"}}, "atoms_in_the_cell": {"Ge": 38, "S": 16, "Sb": 20, "Se": 23}, "density_g_per_cm3": 4.933, "youngs_modulus_gpa": 40.774, "mean_coordination": 3.031, "mean_bond_length_angstrom": 2.533, "formation_energy_ev_per_atom": -0.079, "bulk_modulus_gpa": 26.106, "shear_modulus_gpa": 16.445, "failures": [], "structure_from_the_learned_potential": {"cubic_cell_side_angstrom": 13.689, "positions_angstrom": {"Ge": [[4.69, 11.837, 1.516], [11.807, 0.374, 9.685], [2.995, 4.535, 8.108], [10.667, 5.545, 7.449], [1.028, 9.557, 12.09], [10.345, 9.658, 6.763], [6.894, 1.128, 8.228], [6.591, 12.099, 5.297], [4.991, 5.685, 12.657], [9.052, 9.155, 3.286], [7.601, 3.233, 12.612], [7.701, 12.855, 9.762], [13.331, 2.104, 2.723], [6.944, 9.196, 11.742], [0.308, 6.141, 9.459], [8.721, 5.387, 12.927], [5.69, 2.136, 3.233], [7.011, 7.148, 13.116], [7.456, 2.622, 4.918], [3.354, 0.409, 7.196], [5.723, 11.784, 12.921], [10.476, 12.594, 4.809], [2.722, 3.147, 0.41], [7.702, 10.285, 9.655], [10.839, 1.369, 5.481], [6.27, 2.235, 0.807], [11.324, 1.974, 13.493], [9.047, 1.236, 12.713], [10.607, 1.93, 8.026], [13.458, 13.301, 6.623], [12.11, 4.404, 0.118], [9.252, 6.542, 9.299], [2.288, 0.666, 9.431], [5.165, 9.466, 2.304], [0.363, 6.021, 5.531], [12.012, 7.067, 12.684], [7.186, 8.023, 1.813], [11.871, 11.48, 9.622]], "S": [[13.025, 1.841, 4.961], [12.761, 11.324, 11.912], [0.086, 8.747, 0.494], [9.839, 11.855, 6.849], [5.023, 12.552, 7.347], [12.712, 1.351, 11.698], [1.908, 13.295, 5.706], [2.439, 11.641, 1.09], [9.541, 13.374, 11.118], [11.888, 3.768, 8.083], [8.791, 8.47, 5.496], [12.548, 11.776, 4.329], [1.214, 4.258, 6.793], [10.373, 8.714, 13.016], [3.327, 8.17, 1.993], [7.802, 0.691, 6.085]], "Sb": [[2.853, 7.113, 9.017], [10.079, 9.12, 9.373], [4.752, 13.374, 3.701], [6.604, 6.344, 9.364], [12.828, 9.71, 5.699], [5.879, 3.902, 10.748], [3.703, 3.64, 4.238], [1.134, 4.285, 12.138], [2.9, 9.913, 5.597], [3.005, 3.051, 10.347], [2.67, 6.763, 11.97], [4.659, 2.787, 6.816], [7.143, 5.588, 2.864], [1.602, 9.806, 2.472], [5.188, 6.074, 4.84], [0.455, 13.201, 12.788], [3.993, 10.37, 8.344], [11.625, 10.048, 0.92], [7.183, 4.852, 6.5], [9.579, 5.758, 4.881]], "Se": [[13.081, 4.403, 2.349], [13.14, 8.176, 10.703], [8.579, 2.833, 8.832], [11.821, 0.545, 1.668], [2.286, 12.606, 11.014], [9.713, 2.975, 4.024], [5.393, 9.63, 4.708], [0.206, 1.336, 8.541], [0.067, 10.969, 7.996], [10.014, 5.211, 1.182], [4.641, 9.818, 11.952], [11.325, 8.411, 2.985], [12.641, 7.043, 7.465], [8.958, 11.594, 3.183], [7.843, 10.799, 13.318], [4.349, 4.808, 1.172], [10.432, 5.521, 11.187], [6.357, 9.415, 7.875], [2.396, 7.401, 6.022], [1.83, 1.501, 1.981], [5.823, 13.412, 11.142], [7.824, 0.325, 0.852], [4.244, 1.451, 13.337]]}}, "structure_relaxed_by_dft": {"cubic_cell_side_angstrom": 13.631, "positions_angstrom": {"Ge": [[4.669, 11.744, 1.518], [11.63, 13.619, 9.81], [2.983, 4.452, 8.233], [10.799, 5.157, 7.21], [1.15, 9.843, 12.418], [10.222, 9.577, 6.566], [6.908, 1.147, 8.216], [6.818, 11.995, 5.228], [4.702, 5.43, 12.5], [8.773, 9.203, 3.32], [7.463, 3.17, 12.583], [7.778, 12.832, 9.741], [13.331, 2.138, 2.804], [7.028, 9.255, 11.74], [0.585, 6.69, 9.127], [8.617, 5.325, 12.83], [5.58, 2.116, 3.271], [6.792, 6.918, 12.453], [7.424, 2.555, 4.88], [3.314, 0.482, 7.369], [5.757, 11.821, 12.895], [10.513, 12.664, 4.862], [2.356, 2.8, 0.328], [7.756, 10.292, 9.61], [10.835, 1.507, 5.534], [6.086, 2.204, 0.84], [11.257, 2.026, 13.427], [8.967, 1.232, 12.772], [10.639, 1.849, 8.222], [13.407, 13.022, 6.636], [12.087, 4.453, 0.077], [9.271, 6.301, 9.063], [2.184, 0.812, 9.553], [5.171, 9.337, 2.169], [0.491, 6.046, 5.526], [11.98, 7.073, 12.478], [7.296, 8.076, 1.477], [12.234, 10.713, 9.642]], "S": [[12.995, 2.026, 5.02], [12.897, 11.447, 12.472], [13.626, 8.662, 0.667], [9.925, 11.794, 6.873], [4.986, 12.604, 7.531], [12.591, 1.343, 11.612], [1.966, 13.154, 5.847], [2.387, 11.597, 1.139], [9.517, 13.212, 11.284], [11.918, 3.681, 8.488], [8.558, 8.458, 5.491], [12.443, 11.676, 4.098], [1.208, 4.3, 6.869], [10.395, 8.781, 12.753], [3.276, 8.094, 1.951], [7.876, 0.664, 6.077]], "Sb": [[3.267, 7.112, 8.868], [10.02, 8.967, 9.122], [4.841, 13.199, 3.745], [6.612, 6.343, 9.722], [12.562, 9.469, 5.233], [5.788, 3.693, 10.631], [3.643, 3.669, 4.275], [0.382, 4.943, 11.182], [2.966, 10.001, 5.555], [2.63, 3.251, 10.626], [2.549, 6.852, 11.808], [4.658, 2.831, 6.874], [7.075, 5.569, 2.559], [1.591, 9.734, 2.544], [5.309, 6.014, 4.718], [0.589, 13.482, 12.971], [3.965, 10.463, 8.376], [11.533, 10.071, 0.885], [7.314, 4.778, 6.386], [9.378, 5.515, 4.404]], "Se": [[13.189, 4.431, 2.235], [13.335, 8.561, 10.613], [8.585, 2.793, 8.998], [11.869, 0.596, 1.646], [2.197, 12.591, 11.039], [9.609, 2.821, 3.755], [5.394, 9.622, 4.591], [0.1, 1.023, 8.488], [0.085, 10.612, 7.635], [10.014, 5.416, 1.086], [4.696, 9.878, 11.827], [11.028, 8.356, 2.997], [12.483, 7.056, 7.44], [8.82, 11.723, 3.339], [7.861, 10.787, 13.403], [4.123, 4.553, 1.029], [10.377, 5.472, 11.114], [6.308, 9.446, 7.894], [2.541, 7.412, 5.964], [1.89, 1.422, 2.389], [5.888, 13.431, 11.126], [7.777, 0.361, 1.01], [4.156, 1.177, 13.445]]}}, "run_times": ["melt and quench on a learned NEP in LAMMPS, and an anneal on PET-MAD-S 1.6, 6 runs (97 to 103 atoms): 1,068 to 1,661 s each on 4 vCPUs (AMD EPYC).", "r²SCAN+rVV10 relaxation in VASP, 6 runs (97 to 103 atoms): 311 to 1,408 s each on 16 vCPUs (AMD EPYC, Intel Xeon).", "r²SCAN response to a field in VASP, 4 runs (97 to 103 atoms): 3,297 to 5,682 s each on 16 vCPUs (AMD EPYC).", "r²SCAN+rVV10 elastic constants in VASP, 6 runs (97 to 103 atoms): 854 to 2,780 s each on 16 vCPUs (AMD EPYC).", "HSE06 levels in VASP, 4 runs (97 to 103 atoms): 176 to 284 s each on 16 vCPUs (AMD EPYC).", "r²SCAN optical spectrum in VASP, 4 runs (97 to 103 atoms): 530 to 977 s each on 16 vCPUs (AMD EPYC).", "r²SCAN+rVV10 force constants in VASP, 2 runs (103 atoms): 645 to 769 s each on 16 vCPUs (AMD EPYC)."]}